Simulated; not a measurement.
{"formula": "Ba5Ti4MoO15", "space_group": "Cmmm", "property": "orbital make-up of the electronic states", "method": {"name": "r²SCAN+U (U = 1.4 eV on Ti and 2.7 eV on Mo), with Löwdin's projections of the states", "program": "our DFT code", "known_error": "In our tests on eleven compounds of Cr to Ni, VASP's U, which acts on other orbitals than our DFT code's, gave the d states 1 to 9 points more of the valence edge, in one made the lowest empty state another band's, and moved the d states' centre up by up to 0.4 eV and the anion's p down by up to 0.6 in the five where those were compared, while another choice of orbitals often changes a share by 10 to 60% of itself."}, "notes": ["Our DFT code projects the states on free atoms' orbitals, made orthogonal by Löwdin's method, and our own script averages over energy, so counts and shares are approximate.", "A shell's centre is the mean energy of the middle 80% of its filled states, over all its element's atoms, and its marks are the means around their 10% and 90% points. Its count includes its share of the bonds, so a formally empty shell has one too.", "What a shell has below the lowest energy that is counted, as in the 2s bands of N, O and F, is left out, so its count can be short.", "Energies are from the Fermi level, and states are counted down to −12 eV, or −17 for Ba 5p. A shell may have gaps between its marks, so its centre is a mean and needn't be a level. Weight in a distant band can pull a mark far out, and the centre too.", "The U lowers the filled states of the shell that it acts on and raises the empty ones, so these figures depend on its size.", "Densities of states are of both spins, and are converged to about 5%, except beside narrow peaks and in dips. Those at the Fermi level are averaged over about 0.1 eV, so beside a steep edge they take in its tail.", "The rest of the states lies in shells that aren't named, such as most elements' outer s, or in no orbital, as between the atoms. Most metals' empty p shells aren't projected on, so their neighbours' counts and shares take in part of that weight.", "The empty d shell of Ba is projected on for the shares, and not for the counts.", "The d shell of Ba is wide enough to take in part of the neighbours' states, so its weight at the Fermi level can be too high.", "These states are calculated without spin–orbit coupling, which would split Ba 5p.", "The remaining notes are on the crystal's structure and ground state.", "r²SCAN+U can choose the wrong magnetic order, or give one to a crystal that really has none."], "caution": "The crystal's structure or ground state is in some doubt; see the notes after the results.", "structure": {"cell": {"a": 5.692, "b": 28.443, "c": 3.992}, "sites": [["Ba", "2a", 0, 0, 0], ["Ba", "4i", 0, 0.2003, 0], ["Ba", "4i", 0, 0.398, 0], ["Ti", "4j", 0, 0.1006, 0.5], ["Ti", "4j", 0, 0.2996, 0.5], ["Mo", "2c", 0.5, 0, 0.5], ["O", "2b", 0.5, 0, 0], ["O", "4f", 0.25, 0.25, 0.5], ["O", "4i", 0, 0.1008, 0], ["O", "4i", 0, 0.2997, 0], ["O", "8q", 0.2445, 0.0514, 0.5], ["O", "8q", 0.2489, 0.3493, 0.5]], "relaxed_in": "r²SCAN+U (U = 1.4 eV on Ti and 2.7 eV on Mo)", "starting_structure": "a calculated one from the Materials Project"}, "values": {"filled_shells": {"Ba 5p": {"electrons_per_atom": 5.9, "centre_eV": -11.63, "lower_mark_eV": -12.1, "upper_mark_eV": -9.6}, "Ti 3d": {"electrons_per_atom": 1.9, "centre_eV": -4.39, "lower_mark_eV": -5.6, "upper_mark_eV": -2.9}, "Mo 4d": {"electrons_per_atom": 3.8, "centre_eV": -4.23, "lower_mark_eV": -6.4, "upper_mark_eV": -0.5}, "O 2p": {"electrons_per_atom": 5.1, "centre_eV": -3.58, "lower_mark_eV": -5.5, "upper_mark_eV": -2.0}}, "states_at_the_fermi_level_per_eV_per_atom": 0.029, "mean_states_per_eV_per_atom_in_ranges_from_the_fermi_level": {"−1.5 to 0 eV": 0.053, "−0.3 to 0 eV": 0.03, "0 to 0.3 eV": 0.03, "0 to 1.5 eV": 0.098}, "shares_at_the_fermi_level_percent": {"Mo 4d": 56, "O 2p": 35, "Ti 3d": 4, "Ba 5d": 3, "the rest": 3}, "states_at_the_fermi_level_per_eV_per_atom_of_its_element": {"Ba 5d": 0.004, "Ti 3d": 0.007, "Mo 4d": 0.4, "O 2p": 0.017}}, "ground_state": {"method": "r²SCAN+U", "program": "our DFT code", "energy_above_hull_meV_per_atom": 5, "magnetic_order": "antiferromagnetic"}, "notes_on_the_results": {"notes": ["Within 1.5 eV of the Fermi level the density of states, per eV and atom and averaged over about 0.1 eV, is highest (0.27) at +1.40 eV. Unaveraged, it is under 0.002, as in a gap or a very light band, from about −1.51 to −0.96 eV.", "The remaining notes are on the crystal's structure and ground state.", "The electrons with a U may settle in several states, and this is the lowest that a search found in this cell.", "The ground state's Fermi level lies about 0.9 eV above a gap of about 0.6 eV, with 4 electrons between them for every 50 atoms.", "The crystal comes out as a metal with its U, which suits insulators: a U favours moments, and an order of charges or orbitals that would open a gap can be missed."]}, "run_times": {"this_property": ["Our DFT code, r²SCAN+U single point with density of states, 2 runs (50 atoms, 108 k-points, 510-point k-mesh for the density of states, spin-polarised): 11 min each on 16 vCPUs (AMD EPYC).", "Of these, the runs added for the analysis of the shells (methods run: r²SCAN+U) used 2.9 vCPU-hours.", "Of these, the runs added for the analysis of the Fermi level (methods run: r²SCAN+U) used 3.0 vCPU-hours.", "A calculation may also rest on runs that weren't added for it."]}}